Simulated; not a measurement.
{"formula": "SrPdGe2", "space_group": "Cmcm", "property": "electric field gradients and quadrupole couplings", "method": {"name": "r²SCAN", "program": "our DFT code", "known_error": "In our tests on 74 crystals, 83 quadrupole couplings of various elements lay typically 10% from the measured ones, and within 25% four times in five, though small ones can be far off."}, "notes": ["The gradients are for atoms at rest. Vzz is the tensor's principal value of largest size. A coupling is the size of eQVzz/h, for the isotope's tabulated quadrupole moment Q (Stone, IAEA, INDC(NDS)-0833, 2021). A site's number counts its element's sites in the structure's order.", "The gradient at Pd is what is left of large parts that cancel. In our repeats of gradients over 0.3 × 10²¹ V/m² that passed our other checks, our DFT code's and VASP's sizes differed by over a quarter at 3 of 36 sites of Pd and 12 of 55 of Pt."], "caution": "Some of these results are doubtful; see the notes after them.", "values": {"sites": {"Sr": {"Vzz_1e21_V_per_m2": 2.53, "asymmetry": 0.36, "isotope": "87Sr", "quadrupole_coupling_size_MHz": 18.7, "highest_NQR_line_MHz": 3.08}, "Pd": {"Vzz_1e21_V_per_m2": -3.55, "asymmetry": 0.73, "isotope": "105Pd", "quadrupole_coupling_size_MHz": 56.7, "highest_NQR_line_MHz": 15.7}, "Ge1": {"Vzz_1e21_V_per_m2": 5.94, "asymmetry": 0.07, "Vzz_axis": "along c", "isotope": "73Ge", "quadrupole_coupling_size_MHz": 28.1, "highest_NQR_line_MHz": 4.69}, "Ge2": {"Vzz_1e21_V_per_m2": -9.68, "asymmetry": 0.47, "Vzz_axis": "along b", "isotope": "73Ge", "quadrupole_coupling_size_MHz": 45.9, "highest_NQR_line_MHz": 7.51}}}, "structure": {"cell": {"a": 4.518, "b": 18.153, "c": 4.239}, "sites": [["Sr", "4c", 0, 0.1071, 0.25], ["Pd", "4c", 0, 0.3229, 0.25], ["Ge", "4c", 0, 0.4609, 0.25], ["Ge", "4c", 0, 0.7513, 0.25]], "relaxed_in": "r²SCAN", "starting_structure": "a calculated one from the Alexandria database"}, "ground_state": {"method": "r²SCAN", "program": "our DFT code", "energy_above_hull_meV_per_atom": 18, "magnetic_order": "none"}, "notes_on_the_results": {"notes": ["By Löwdin's projections, Ge1's p orbital along the axis of Vzz holds 0.84 electrons, and the two across it 1.01 each on average; Ge2's p orbital along the axis of Vzz holds 1.06 electrons, and the two across it 0.84 each on average. These counts move charge from anions to cations, so they compare only between sites with like neighbours, and to about 0.03 electron. In our tests such counts followed large changes of a gradient, but not always those of about 10%.", "At Sr and Pd, a coarser mesh of k-points may change the gradient by up to a quarter, or by 0.04 × 10²¹ V/m² where it is small."]}, "run_times": {"this_property": ["Our DFT code, r²SCAN single point with electric field gradients, 2 runs (8 atoms): 15 s (1,152 k-points) and 21 s (2,160 k-points) on 16 vCPUs (AMD EPYC).", "Our DFT code, r²SCAN single point (8 atoms, 512 k-points): 38 s on 4 vCPUs (AMD EPYC).", "Together these used 12 vCPU-minutes."]}}